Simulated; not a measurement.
{"formula": "CaAgF3", "space_group": "Pnma", "property": "surface energy and band edges", "of": {"face": "(1 0 0)", "termination": "2 F, with AgF at 0.81 Å beneath it as cut"}, "method": {"name": "r²SCAN on a slab, with HSE06 for the band edges that are marked so", "program": "dft", "known_error": "In our tests on ten faces, ionisation energies were on average 0.4 eV off in HSE06 and 0.8 in r²SCAN, and up to 1.1 and 1.7 too low (MgO), and seven faces' affinities 0.3 and 0.4 eV off on average, and up to 0.9 and 1.2; the surface energy is untested."}, "notes": ["The band edges are the crystal's own, and leave out the face's states in the gap.", "The cut breaks 12.1 Ag–F (2.45 to 2.74 Å) and 8.1 Ca–F (2.24 Å) bonds per nm², for the two new faces together.", "The slab is bare and stoichiometric. A learned potential (PET-OMat) chose its cut and starting positions, from which r²SCAN relaxed it, with its middle held. A reconstruction may have been missed.", "The remaining notes are on the crystal's structure and ground state.", "r²SCAN puts Cu's and Ag's filled d levels too high, so such a compound's gap is typically 1 to 2 eV too narrow, and can close."], "caution": "The crystal's structure or ground state is in some doubt; see the notes after the results.", "values": {"surface_energy_J_per_m2": 0.56, "ionisation_energy_eV": 6.26, "electron_affinity_eV": 3.54, "ionisation_energy_hse06_eV": 7.32, "electron_affinity_hse06_eV": 3.1, "gap_at_face_eV": 2.55, "filled_surface_states_above_valence_top_eV": 0.18, "tensile_surface_stress_averaged_over_directions_N_per_m": 0.6, "outer_atoms_move_out_from_slab_middle_A": {"F": -0.52}}, "structure": {"cell": {"a": 6.073, "b": 8.446, "c": 5.868}, "sites": [["Ag", "4c", 0.0586, 0.25, 0.4802], ["Ca", "4a", 0, 0, 0], ["F", "4c", 0.437, 0.25, 0.6233], ["F", "8d", 0.1949, 0.5675, 0.6907]], "relaxed_in": "r²SCAN", "starting_structure": "a calculated one from the Alexandria database", "slab": {"atoms": 60, "thickness_A": 18.2, "surface_cell": {"a": 5.87, "b": 8.45, "gamma": 90.0}}}, "ground_state": {"method": "r²SCAN", "program": "dft", "energy_above_hull_meV_per_atom": 69, "magnetic_order": "none"}, "notes_on_the_results": {"notes": ["The remaining notes are on the crystal's structure and ground state.", "Only estimates put some other structures of this formula higher, so one may still be lower. They rest partly on a stored DFT result in the DFT code's r²SCAN+rVV10, shifted by a fit to the scale of the DFT code's r²SCAN, and partly on a structure that a learned potential relaxed, and DFT didn't."]}, "run_times": {"this_property": ["The learned potential PET-OMat, first guess at the structure, which DFT may not use (20 atoms): 42 s on 4 vCPUs (AMD EPYC).", "The learned potential PET-OMat, screening and relaxations of candidate slabs, 3 runs (at most 128 atoms): from 72 s (1 face) to 8.7 min (14 faces) on 16 vCPUs (Intel Xeon), summing to 11 min.", "r²SCAN single point, 7 runs (cell with vacuum): from 22 s (40 atoms, 16 k-points) to 43 s (60 atoms, 12 k-points) on 16 vCPUs, summing to 3.6 min.", "r²SCAN single point, 9 runs: from 16 s (20 atoms, 48 k-points) to 81 s (40 atoms, 12 k-points, cell with vacuum) on 4 vCPUs (Intel Xeon), summing to 6.6 min.", "r²SCAN relaxation in a fixed cell, 8 runs (cell with vacuum): from 19 s (40 atoms, 6 k-points, 6 steps) to 69 s (60 atoms, 9 k-points, 5 steps) on 16 vCPUs, summing to 4.5 min.", "r²SCAN single point with band energies, 4 runs (60 atoms, cell with vacuum): from 51 s (12 k-points, bands at 22 k-points) to 95 s (12 k-points, bands at 16 k-points) on 16 vCPUs, summing to 4.6 min.", "r²SCAN single point with band energies, 2 runs (20 atoms, bands at 1 k-point): 13 s (24 k-points) and 14 s (32 k-points) on 4 vCPUs (Intel Xeon).", "HSE06 single point with band energies (20 atoms, 32 k-points, bands at 1 k-point): 34 s on 16 vCPUs (AMD EPYC).", "HSE06 single point, 4 runs (40 atoms, cell with vacuum): from 42 s (6 k-points) to 2.2 min (4 k-points) on 16 vCPUs, summing to 4.8 min.", "Together these used 8.3 vCPU-hours.", "These runs were for 4 cuts of its faces together."]}}